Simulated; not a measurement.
{"formula": "Na2TlCl5", "space_group": "Cmcm", "property": "relaxed structure and formation energy", "method": {"name": "r²SCAN+rVV10", "program": "our DFT code"}, "notes": ["A learned potential took the relaxation's first steps, and DFT finished it. No distortion of lower symmetry was looked for, except any that an order of spins or orbitals brings, so the crystal may be unstable against one.", "The values with spin–orbit coupling rest on a further run, with no atom moved. All the others leave it out. In our tests on six compounds, our DFT code and VASP differed by 0.01 eV per atom on average in the coupling's effect on the formation energy.", "The hull is built from a list of measured and predicted phases of these elements, in the same method. Most of those were relaxed by a learned potential and then loosely by DFT, which in a few left the potential's cell as it was.", "Without spin–orbit coupling, which lowers free atoms of Tl, Pb, Bi and Po, the cohesive energy is too high.", "A label such as Cl1 counts that element's sites, in the structure's order.", "The formation energy is relative to bcc Na, hcp Tl and Cl₂ molecules.", "Our list of phases has no other structure of this formula, so none was compared.", "The gap of a halide in r²SCAN+rVV10 is typically 25 to 35% too narrow, by our tests."], "structure": {"cell": {"a": 5.442, "b": 13.176, "c": 12.792}, "sites": [["Na", "8f", 0, 0.1566, 0.0707], ["Tl", "4c", 0, 0.8127, 0.25], ["Cl", "4c", 0, 0.2798, 0.25], ["Cl", "8f", 0, 0.0516, 0.6125], ["Cl", "8f", 0, 0.3173, 0.5976]], "relaxed_in": "r²SCAN+rVV10", "before_relaxation": {"source": "a calculated one from the Alexandria database", "space_group": "Cmcm", "cell": {"a": 5.527, "b": 13.682, "c": 13.02}, "sites": [["Na", "8f", 0, 0.1544, 0.0727], ["Tl", "4c", 0, 0.8161, 0.25], ["Cl", "4c", 0, 0.2786, 0.25], ["Cl", "8f", 0, 0.0524, 0.612], ["Cl", "8f", 0, 0.3115, 0.5995]]}}, "values": {"formation_energy_eV_per_atom": -1.501, "energy_above_hull_meV_per_atom": 42, "cohesive_energy_eV_per_atom": 2.9, "band_gap_eV": 1.96, "gap_is_direct": false, "least_direct_gap_eV": 2.05, "density_g_per_cm3": 3.1, "volume_Å3_per_atom": 28.66, "magnetic_order": "none", "formation_energy_with_spin_orbit_eV_per_atom": -1.49, "band_gap_with_spin_orbit_eV": 1.97, "least_direct_gap_with_spin_orbit_eV": 2.05, "dimensions_of_bonding": 3, "is_polar": false, "nearest_neighbours_Å": {"Tl–Cl": 2.51, "Na–Cl": 2.72}, "neighbours": {"Na": "6 Cl at 2.72 to 3.02 Å", "Tl": "6 Cl (2 at 2.51, 2 at 2.59 and 2 at 2.76 Å) [TlCl₆ octahedron, angles 84 to 97°]", "Cl1": "2 Tl at 2.76 Å and 2 Na at 2.81 Å", "Cl2": "1 Tl at 2.51 Å and 2 Na at 2.72 and 2.80 Å", "Cl3": "1 Tl at 2.59 Å and 3 Na (2 at 2.76 and 1 at 3.02 Å)"}, "lowest_mixture_of_other_formulas": [{"formula": "Na3TlCl6", "space_group": "P-31c", "share_of_atoms": 0.833, "formation_energy_eV_per_atom": -1.665, "structure_is_by_analogy": true}, {"formula": "TlCl3", "space_group": "C2/m", "share_of_atoms": 0.167, "formation_energy_eV_per_atom": -0.939, "structure_is_from": "the Materials Project"}], "energy_above_that_mixture_meV_per_atom": 42}, "notes_on_the_results": {"notes": ["Through its 6 Cl, Na shares edges with 3 Na and 3 Tl, and corners with 3 Na (Na–Cl–Na 109 to 160°) and 1 Tl. Through its 6 Cl, Tl shares edges with 6 Na, and corners with 2 Na and 2 Tl (Tl–Cl–Tl 162°).", "The relaxed crystal is itself among the listed phases, one from Alexandria.", "No moments survive from a start with parallel spins.", "The band gap is indirect, from the zone-boundary point k = (0, 1, 0) to Γ. The least direct gap lies at Γ. Here k is in the reciprocal axes of the conventional cell."], "on_the_method": {"known_error": "On compounds with a large volume per atom in our tests, it missed measured formation enthalpies by 0.06 eV per atom and volumes by 1.7% on average. Its competing phases and elements may have used any of our builds. Put on one zero, their energies agreed within 0.13 meV per atom in nine of ten, but about one magnetic run in fifty ended in another state."}}, "run_times": {"relaxation_and_ground_state": ["The learned potential PET-MAD, first guess at the structure, which DFT may not use (16 atoms): 16 s on 4 vCPUs (AMD EPYC).", "Our DFT code, r²SCAN+rVV10 single point, 3 runs (16 atoms): from 10 s (24 k-points, spin-polarised) to 22 s (80 k-points) on 4 vCPUs, summing to 49 s.", "Our DFT code, r²SCAN+rVV10 relaxation (16 atoms, 24 k-points, 6 steps): 25 s on 4 vCPUs (Intel Xeon Platinum 8488C).", "Our DFT code, r²SCAN+rVV10 single point with band energies, 2 runs (16 atoms, 24 k-points): 7 s (bands at 8 k-points) and 27 s (bands at 49 k-points) on 4 vCPUs.", "Our DFT code, r²SCAN+rVV10+SOC single point with band energies (16 atoms, 16 k-points, bands at 10 k-points): 8 s on 16 vCPUs (AMD EPYC).", "Together these used 10 vCPU-minutes."]}}